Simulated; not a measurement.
{"formula": "YCrTiO6", "space_group": "Cc", "property": "Bader charges", "method": {"name": "r²SCAN+U (U = 1 eV on Cr and 1.4 eV on Ti), with Bader's analysis of the density", "program": "our DFT code", "known_error": "In our tests on over 100 crystals, our DFT code's and VASP's mean charges of an element differed by 0.01 e in the median, and by about 0.3 e at most, in perchlorates, where our DFT code's match a calculation with all the electrons."}, "notes": ["Sites are numbered by element in the order of the structure's list, and are given only where an element's atoms differ by 0.05 e or more.", "A Bader charge is not an oxidation state: in a salt it's usually smaller, and in an alloy it also counts how the atoms share the space.", "Our own script averages the atoms' charges, and gives any maximum of the density on a bond between two like atoms of a non-metal or metalloid to those atoms.", "The remaining notes are on the crystal's structure and ground state.", "r²SCAN+U can choose the wrong magnetic order, or give one to a crystal that really has none.", "With a U, an order of the d orbitals can distort a crystal far more than it really does."], "structure": {"cell": {"a": 5.006, "b": 8.667, "c": 9.716, "beta": 90.59}, "sites": [["Y", "4a", 0, 0.0046, 0], ["Cr", "4a", 0.0048, 0.3388, 0.2613], ["Ti", "4a", 0.0106, 0.326, 0.7272], ["O", "4a", 0.1518, 0.4982, 0.1383], ["O", "4a", 0.188, 0.1897, 0.1336], ["O", "4a", 0.2091, 0.1754, 0.6366], ["O", "4a", 0.3295, 0.3168, 0.354], ["O", "4a", 0.351, 0.3166, 0.8502], ["O", "4a", 0.386, 0.0101, 0.8541]], "relaxed_in": "r²SCAN+U (U = 1 eV on Cr and 1.4 eV on Ti)", "starting_structure": "a calculated one from the Open Quantum Materials Database"}, "values": {"mean_charges_e": {"Y": 2.34, "Cr": 2.21, "Ti": 2.36, "O": -1.15}, "charges_of_unlike_sites_e": {"O1": -1.21, "O2": -1.2, "O3": -1.17, "O4": -1.18, "O5": -1.11, "O6": -1.03}, "mean_basin_volumes_Å3": {"Y": 12.8, "Cr": 6.2, "Ti": 6.8, "O": 13.3}}, "ground_state": {"method": "r²SCAN+U", "program": "our DFT code", "energy_above_hull_meV_per_atom": 106, "magnetic_order": "ferromagnetic"}, "notes_on_the_results": {"notes": ["The remaining notes are on the crystal's structure and ground state.", "The crystal's relaxation began in space group P-31c with 18 atoms in the primitive cell, and didn't keep that symmetry.", "In our tests on oxides of tetravalent or pentavalent Cr, so narrow a gap in r²SCAN with a U was typically a quarter of HSE06's. So it may be several times too narrow, though the only one that we could set against measurement was too wide."]}, "run_times": {"this_property": ["Our DFT code, r²SCAN+U single point with Bader charges (18 atoms, 256 k-points, spin-polarised): 69 s on 16 vCPUs (AMD EPYC)."]}}